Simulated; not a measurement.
{"formula": "Mn4Co8GaSi3", "space_group": "R-3m", "property": "magnetic ground state among collinear orders", "method": {"name": "r²SCAN", "program": "dft", "known_error": "On metals of V to Ni other than oxides and halides in our tests, it told rightly whether a magnet has a net moment or is an antiferromagnet in 82 of 96, made strong magnets' net moments 14% too large on average, and gave moments to 13 of 22 that have no magnetic order. Its competing phases and elements may have used any of our builds. Put on one zero, their energies agreed within 0.13 meV per atom in nine of ten, but about one magnetic run in fifty ended in another state."}, "notes": ["The moments are spins alone, and a site's is that within a sphere whose radius is about 0.4 of its atom's shortest bond.", "A label such as Mn1 counts that element's sites, in the structure's order.", "The polarisation is averaged over about 0.1 eV.", "Moments that are too large can reverse the polarisation's sign, as they do in iron.", "In our tests r²SCAN made most magnetic metals' net moments too large, a few by over half. A weak moment can be several times too large, and even a large one may not be real."], "caution": "Some of these results are doubtful; see the notes after them.", "values": {"magnetic_order": "ferromagnetic", "kind_of_order_is_decided_in_this_method": true, "net_moment_μB_per_formula_unit": 19.07, "magnetisation_T": 1.26, "site_moments_μB": {"Mn1": 3.02, "Mn2": 3.0, "Co1": 0.97, "Co2": 1.06, "Co3": 0.99, "Co4": 1.02, "Ga": -0.07, "Si1": -0.07, "Si2": -0.07}, "spin_polarisation_at_fermi_level_percent": 84, "list_of_orders": [{"order": "parallel spins", "energy_meV_per_magnetic_atom": 0}, {"order": "spins opposed in none of the Co1–Mn1 pairs at 2.38 Å, none of the Co3–Mn2 pairs at 2.41 Å, none of the Co2–Mn1 pairs at 2.42 Å and all of the Co3–Mn2 pairs at 2.49 Å", "energy_meV_per_magnetic_atom": 33}, {"order": "spins opposed in none of the Co1–Mn1 pairs at 2.38 Å, none of the Co3–Mn2 pairs at 2.41 Å, 1/4 of the Co2–Mn1 pairs at 2.42 Å and none of the Co3–Mn2 pairs at 2.49 Å", "energy_meV_per_magnetic_atom": 46}, {"order": "spins opposed in all of the Co1–Mn1 pairs at 2.38 Å, none of the Co3–Mn2 pairs at 2.41 Å, none of the Co2–Mn1 pairs at 2.42 Å and none of the Co3–Mn2 pairs at 2.49 Å", "energy_meV_per_magnetic_atom": 76}]}, "structure": {"cell": {"a": 3.962, "c": 38.84}, "sites": [["Mn", "6c", 0, 0, 0.1254], ["Mn", "6c", 0, 0, 0.3751], ["Co", "6c", 0, 0, 0.0642], ["Co", "6c", 0, 0, 0.1875], ["Co", "6c", 0, 0, 0.3109], ["Co", "6c", 0, 0, 0.4379], ["Ga", "3a", 0, 0, 0], ["Si", "3b", 0, 0, 0.5], ["Si", "6c", 0, 0, 0.2498]], "relaxed_in": "r²SCAN", "starting_structure": "a calculated one, made by putting other elements into a structure from the Materials Project or the Crystallography Open Database and relaxing it with the learned potential PET-OMat"}, "ground_state": {"method": "r²SCAN", "program": "dft", "energy_above_hull_meV_per_atom": 0}, "notes_on_the_results": {"notes": ["By their coarse meshes of k-points, the list's energies can be several meV off.", "This is the lowest state found from 47 collinear starts. The list's distances and energies, per Mn or Co atom, are from rougher runs with fewer k-points, on the structure relaxed from parallel spins. With the two compared states relaxed and with the full k-points, the best other state of short period (spins opposed in all of the Co1–Mn1 pairs at 2.38 Å, none of Co3–Mn2 at 2.41 Å, none of Co2–Mn1 at 2.42 Å and none of Co3–Mn2 at 2.49 Å) lies 66 meV per Mn or Co atom higher. An order that turns over less often, as with two layers up and two down, or unevenly, as with one spin in four, lies closer to parallel spins, at +25 meV per Mn or Co atom with the full k-points, but isn't counted as the best other state. At least one more order whose period is longer than the shortest in its direction lies closer too, and isn't counted either. The list leaves out further states, from +86 up.", "It isn't a half-metal: the minority spin has a gap of 1.38 eV, but the Fermi level lies 0.08 eV below it."]}}